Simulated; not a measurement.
{"formula": "Sr2Ag3Sn5", "space_group": "Ibam", "property": "Bader charges", "method": {"name": "r²SCAN, with Bader's analysis of the density", "program": "our DFT code", "known_error": "In our tests on over 100 crystals, our DFT code's and VASP's mean charges of an element differed by 0.01 e in the median, and by about 0.3 e at most, in perchlorates, where our DFT code's match a calculation with all the electrons."}, "notes": ["Sites are numbered by element in the order of the structure's list, and are given only where an element's atoms differ by 0.05 e or more.", "A Bader charge is not an oxidation state: in a salt it's usually smaller, and in an alloy it also counts how the atoms share the space.", "Our own script averages the atoms' charges, and gives any maximum of the density on a bond between two like atoms of a non-metal or metalloid to those atoms.", "Electrons between the atoms, as in an electride, count as an atom's unless the density has a maximum there.", "The values leave out spin–orbit coupling.", "The remaining notes are on the crystal's structure and ground state.", "r²SCAN puts grey tin, the reference for Sn, about 0.1 eV per atom too far below white tin, the metal (against the real difference in Mehl et al., arXiv:2010.07168). So a metal's formation energy can be about 0.1 eV too high for each Sn atom, as our fit to measured intermetallics also finds, with a wide scatter. That changes its energy above the hull only where elemental Sn is a competing phase."], "structure": {"cell": {"a": 12.038, "b": 13.215, "c": 6.665}, "sites": [["Sr", "8j", 0.244, 0.3733, 0], ["Ag", "4a", 0, 0, 0.25], ["Ag", "8j", 0.1325, 0.6316, 0], ["Sn", "4b", 0.5, 0, 0.25], ["Sn", "8g", 0, 0.2431, 0.25], ["Sn", "8j", 0.1445, 0.1131, 0]], "relaxed_in": "r²SCAN", "starting_structure": "a calculated one from the Open Quantum Materials Database"}, "values": {"mean_charges_e": {"Sr": 1.43, "Ag": -0.52, "Sn": -0.26}, "charges_of_unlike_sites_e": {"Ag1": -0.34, "Ag2": -0.61, "Sn1": -0.19, "Sn2": -0.16, "Sn3": -0.4}, "mean_basin_volumes_Å3": {"Sr": 21.3, "Ag": 24.9, "Sn": 29.6}}, "ground_state": {"method": "r²SCAN", "program": "our DFT code", "energy_above_hull_meV_per_atom": 14, "magnetic_order": "none"}, "run_times": {"this_property": ["Our DFT code, r²SCAN single point with Bader charges (20 atoms, 160 k-points): 23 s on 16 vCPUs (AMD EPYC)."]}}